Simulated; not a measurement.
{"formula": "TlCaMnBr6", "space_group": "P-3", "property": "band gap", "method": {"name": "HSE06, without phonons or spin–orbit coupling, but for the values that name the coupling", "program": "dft", "known_error": "In our tests on 44 magnetic insulators of 3d metals, HSE06 missed the measured gap, mostly an edge of absorption, by 0.7 eV on average, and was usually too wide."}, "notes": ["HSE06's band edges were sought on its k-mesh, at points where the ground state's bands lie at or near their edges, and where its own levels pointed to a narrower gap. So a place that symmetry doesn't fix is usually taken from those bands, and is only rough.", "That is with the moments along c, and is only an estimate, since a magnet's band edges may be other states in the two methods.", "Coordinates of k are in the reciprocal axes of the conventional cell.", "The remaining notes are on the crystal's structure and ground state.", "r²SCAN+U+rVV10 can choose the wrong magnetic order, or give one to a crystal that really has none."], "values": {"band_gap_eV": 1.0, "gap_type": "indirect", "valence_top_at": "near k = (0.02, 0.24, 0.43)", "conduction_bottom_at": "A", "least_direct_gap_eV": 1.09, "least_direct_gap_at": "near k = (0.05, 0.16, 0.43)", "band_gap_with_spin_orbit_eV": 0.99, "sizes_of_the_largest_moments_within_atomic_spheres_μB": {"Mn": 4.47}}, "structure": {"cell": {"a": 7.121, "c": 12.936}, "sites": [["Tl", "1a", 0, 0, 0], ["Tl", "1b", 0, 0, 0.5], ["Ca", "2d", "1/3", "2/3", 0.2311], ["Mn", "2d", "1/3", "2/3", 0.7461], ["Br", "6g", 0.009, 0.3777, 0.6432], ["Br", "6g", 0.0327, 0.6844, 0.8823]], "relaxed_in": "r²SCAN+U+rVV10 (U = 1.7 eV on Mn)", "starting_structure": "a calculated one from the Alexandria database"}, "ground_state": {"method": "r²SCAN+U+rVV10", "program": "dft", "energy_above_hull_meV_per_atom": 63, "band_gap_eV": 0.64, "band_gap_with_spin_orbit_eV": 0.63, "magnetic_order": "antiferromagnetic"}, "notes_on_the_results": {"notes": ["At their nearest, the two edges' k-points lie 0.25 Å⁻¹ apart.", "The gap with spin–orbit coupling is HSE06's, less the 0.01 eV that the coupling takes from the gap in r²SCAN+U+rVV10 on this structure.", "The remaining notes are on the crystal's structure and ground state.", "The crystal's relaxation began in space group P-31c with 18 atoms in the primitive cell, and didn't keep that symmetry.", "Against the structure on which the magnetic orders were first compared, the lowest one's relaxation shifts atoms by up to 0.24 Å."]}, "run_times": {"this_property": ["HSE06 single point with band energies (18 atoms, 18 k-points, bands at 4 k-points, spin-polarised): 2.2 min on 16 vCPUs (Intel Xeon).", "PBEsol+U single point (18 atoms, 9 k-points, spin-polarised): 13 s on 4 vCPUs (Intel Xeon).", "HSE06 single point (18 atoms, 18 k-points, spin-polarised): 62 s on 16 vCPUs (Intel Xeon).", "Together these used 52 vCPU-minutes."]}}